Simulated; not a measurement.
{"formula": "ZrPd4In3", "space_group": "P4/mmm", "property": "Bader charges", "method": {"name": "r²SCAN, with Bader's analysis of the density", "program": "our DFT code", "known_error": "In our tests on over 100 crystals, our DFT code's and VASP's mean charges of an element differed by 0.01 e in the median, and by about 0.3 e at most, in perchlorates, where our DFT code's match a calculation with all the electrons."}, "notes": ["Sites are numbered by element in the order of the structure's list, and are given only where an element's atoms differ by 0.05 e or more.", "A Bader charge is not an oxidation state: in a salt it's usually smaller, and in an alloy it also counts how the atoms share the space.", "Our own script averages the atoms' charges, and gives any maximum of the density on a bond between two like atoms of a non-metal or metalloid to those atoms.", "Electrons between the atoms, as in an electride, count as an atom's unless the density has a maximum there."], "structure": {"cell": {"a": 4.649, "c": 6.554}, "sites": [["Zr", "1a", 0, 0, 0], ["Pd", "4i", 0, 0.5, 0.2472], ["In", "1b", 0, 0, 0.5], ["In", "1c", 0.5, 0.5, 0], ["In", "1d", 0.5, 0.5, 0.5]], "relaxed_in": "r²SCAN", "starting_structure": "a calculated one from the Alexandria database"}, "values": {"mean_charges_e": {"Zr": 1.73, "Pd": -0.8, "In": 0.49}, "charges_of_unlike_sites_e": {"In1": 0.4, "In2": 0.45, "In3": 0.62}, "mean_basin_volumes_Å3": {"Zr": 13.4, "Pd": 19.3, "In": 17.0}}, "ground_state": {"method": "r²SCAN", "program": "our DFT code", "energy_above_hull_meV_per_atom": 35, "magnetic_order": "none"}, "run_times": {"this_property": ["Our DFT code, r²SCAN single point with Bader charges (8 atoms, 640 k-points): 24 s on 4 vCPUs (AMD EPYC)."]}}